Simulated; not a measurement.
{"formula": "SnF2", "space_group": "P4_12_12", "property": "phonon spectrum", "method": {"name": "harmonic phonons by finite displacements in r²SCAN", "program": "Our DFT code for the forces and phonopy 4.13 for the interpolation, with our own scripts for the force constants and sums", "known_error": "In our tests of r²SCAN, 11 of 136 crystals with a measured structure had an imaginary mode, and in 7 crystals whose lowest mode was at 20i to 73i cm⁻¹, VASP's lay within 9 cm⁻¹ of it."}, "notes": ["The LO–TO splitting is from Born charges and ε∞ found by perturbation theory in our DFT code with r²SCAN.", "The optical frequencies at Γ are without the shift of the longitudinal modes.", "The zone's boundary is listed only where a wave doubles the cell.", "A negative frequency is an imaginary one.", "Wavevectors q are in the reciprocal axes of the conventional cell.", "The values leave out spin–orbit coupling.", "The remaining notes are on the crystal's structure and ground state.", "A real form can lie above another if it is made at high pressure or temperature. DFT can also misrank two forms, as r²SCAN puts rutile above anatase, and hcp Co above bcc.", "The gap of a halide in r²SCAN is typically 25 to 35% too narrow, by our tests."], "caution": "Some of these results are doubtful; see the notes after them.", "structure": {"cell": {"a": 5.056, "c": 8.594}, "sites": [["Sn", "4a", 0.0024, 0.0024, 0], ["F", "8b", 0.1349, 0.2789, 0.6569]], "relaxed_in": "r²SCAN", "starting_structure": "a calculated one from the Materials Project"}, "values": {"has_imaginary_modes": null, "highest_frequency_cm-1": 507, "optical_frequencies_at_gamma_cm-1": [34, 42, 42, 42, 72, 85, 93, 95, 96, 96, 125, 125, 125, 143, 157, 168, 168, 181, 181, 192, 194, 214, 214, 214, 218, 342, 350, 370, 370, 372, 447, 451, 451], "highest_longitudinal_frequency_at_gamma_cm-1": 507, "frequencies_at_zone_boundary_cm-1": {"Z": [16, 16, 24, 24, 32, 32, 76, 76, 79, 79, 95, 95, 114, 114, 134, 134, 138, 138, 170, 170, 187, 187, 206, 206, 208, 208, 227, 227, 354, 354, 373, 373, 447, 447, 458, 458], "X": [32, 32, 42, 42, 47, 47, 71, 71, 85, 85, 108, 108, 114, 114, 122, 122, 153, 153, 176, 176, 184, 184, 200, 200, 215, 215, 229, 229, 358, 358, 363, 363, 398, 398, 483, 483], "R": [36, 36, 44, 44, 56, 56, 58, 58, 87, 87, 108, 108, 119, 119, 129, 129, 165, 165, 166, 166, 179, 179, 200, 200, 217, 217, 221, 221, 356, 356, 360, 360, 403, 403, 481, 481], "M": [44, 44, 44, 44, 57, 57, 65, 65, 100, 100, 115, 115, 130, 130, 142, 142, 156, 156, 160, 160, 176, 176, 178, 178, 220, 220, 243, 243, 340, 340, 372, 372, 429, 429, 436, 436], "A": [48, 48, 48, 48, 58, 58, 58, 58, 108, 108, 108, 108, 136, 136, 136, 136, 155, 155, 155, 155, 183, 183, 183, 183, 228, 228, 228, 228, 358, 358, 358, 358, 432, 432, 432, 432]}, "dispersion_cm-1": {"(ζ, 0, 0)": {"ζ = 0": [0, 0, 0, 34, 42, 42, 44, 72, 85, 93, 95, 96, 99, 125, 125, 138, 143, 157, 168, 178, 181, 187, 192, 194, 214, 214, 218, 261, 342, 350, 370, 372, 412, 447, 451, 507], "ζ = 1/24*": [-5, 5, 8, 35, 42, 43, 44, 72, 85, 92, 95, 97, 98, 125, 126, 138, 143, 158, 169, 178, 181, 187, 193, 194, 213, 214, 218, 260, 342, 350, 370, 371, 412, 444, 453, 507], "ζ = 1/4*": [21, 26, 32, 39, 41, 51, 55, 76, 81, 90, 94, 96, 101, 125, 126, 139, 143, 166, 166, 175, 179, 190, 190, 198, 215, 220, 221, 250, 346, 353, 367, 368, 406, 418, 468, 497], "ζ = 1/2": [32, 32, 42, 42, 47, 47, 71, 71, 85, 85, 108, 108, 114, 114, 122, 122, 153, 153, 176, 176, 184, 184, 200, 200, 215, 215, 229, 229, 358, 358, 363, 363, 398, 398, 483, 483]}, "(ζ, ζ, 0)": {"ζ = 0": [0, 0, 0, 34, 42, 42, 44, 72, 85, 93, 95, 96, 99, 125, 125, 138, 143, 157, 168, 178, 181, 187, 192, 194, 214, 214, 218, 261, 342, 350, 370, 372, 412, 447, 451, 507], "ζ = 1/24*": [-6, 8, 10, 35, 42, 43, 44, 73, 86, 92, 95, 95, 99, 125, 127, 137, 142, 158, 168, 177, 181, 187, 193, 194, 213, 214, 218, 260, 342, 350, 369, 371, 412, 447, 450, 507], "ζ = 1/4": [17, 26, 34, 41, 49, 59, 60, 77, 85, 92, 98, 103, 109, 123, 130, 140, 152, 160, 165, 171, 173, 183, 193, 195, 215, 219, 228, 252, 342, 356, 362, 365, 410, 432, 440, 489], "ζ = 1/2": [44, 44, 44, 44, 57, 57, 65, 65, 100, 100, 115, 115, 130, 130, 142, 142, 156, 156, 160, 160, 176, 176, 178, 178, 220, 220, 243, 243, 340, 340, 372, 372, 429, 429, 436, 436]}, "(0, 0, ζ)": {"ζ = 0": [0, 0, 0, 34, 42, 42, 56, 72, 85, 93, 95, 96, 96, 125, 125, 125, 143, 157, 168, 168, 181, 181, 194, 214, 214, 214, 218, 236, 342, 370, 370, 372, 447, 451, 451, 461], "ζ = 1/4*": [-12, 12, 18, 27, 32, 47, 63, 73, 82, 89, 93, 98, 101, 122, 129, 129, 139, 152, 163, 174, 180, 192, 192, 209, 211, 215, 220, 233, 346, 363, 372, 373, 447, 449, 455, 461], "ζ = 7/24*": [-12, 14, 20, 27, 31, 44, 65, 74, 81, 88, 93, 97, 103, 121, 129, 130, 138, 149, 164, 174, 181, 192, 195, 209, 210, 214, 221, 232, 347, 362, 372, 373, 447, 448, 455, 460], "ζ = 1/2": [16, 16, 24, 24, 32, 32, 76, 76, 79, 79, 95, 95, 114, 114, 134, 134, 138, 138, 170, 170, 187, 187, 206, 206, 208, 208, 227, 227, 354, 354, 373, 373, 447, 447, 458, 458]}}, "density_of_states": {"bin_width_cm-1": 40, "percent_of_modes": [8, 15, 14, 12, 18, 10, 1, 0, 6, 5, 6, 4, 1], "percent_imaginary": "<0.1"}, "mean_frequency_cm-1": null, "zero_point_energy_meV_per_atom": null, "vibrational_entropy_J_per_K_mol_atoms": null, "isochoric_heat_capacity_J_per_K_mol_atoms": null}, "ground_state": {"method": "r²SCAN", "program": "our DFT code", "energy_above_hull_meV_per_atom": 8, "magnetic_order": "none"}, "notes_on_the_results": {"notes": ["The force constants are from frozen waves at 8 distinct wavevectors, on a superlattice that is at least 14 Å across. One more wave was calculated, where the interpolation was imaginary.", "It isn't settled whether any mode is imaginary. The lowest calculated mode is 12i cm⁻¹ at q = (0, 0, 1/3). That mode's stiffness is within the calculation's noise of zero. It has 64% of its kinetic energy on F and 36% on Sn. F moves furthest.", "The sums over the modes don't count as values, since they need every mode to be real, which is in doubt. With every imaginary mode taken as a real one of the same size, the sums over the zone give a mean frequency of 188 cm⁻¹, a zero-point energy of 34.9 meV per atom, and at 298 K an entropy of 35.4 and a heat capacity of 22.8 J/(K·mol of atoms). The lowest gap in the spectrum runs from 261 to 340 cm⁻¹.", "The dispersion's lines are in the reciprocal axes of the conventional cell, and run from Γ up to the wave that doubles the primitive cell. A point with * is interpolated, which is least sure for the lowest branches, and can make a real mode imaginary. At ζ = 0 the longitudinal modes have their shift for that direction. Here the interpolation may well make the lowest modes too soft.", "The remaining notes are on the crystal's structure and ground state.", "The crystal lies 8 meV per atom above another structure of this formula, one from our own calculations in space group Pbcn."]}, "run_times": {"this_property": ["Our DFT code, r²SCAN single point, 12 runs (12 atoms): from 11 s to 18 s (both of those: 64 k-points) on 4 vCPUs (AMD EPYC), summing to 3.2 min.", "Our DFT code, r²SCAN single point, 25 runs: from 7 s (24 atoms, 32 k-points) to 27 s (36 atoms, 25 k-points) on 16 vCPUs (AMD EPYC), summing to 6.7 min.", "Our DFT code, r²SCAN single point, 37 runs: from 8 s (24 atoms, 32 k-points) to 43 s (48 atoms, 16 k-points) on 16 vCPUs, summing to 13 min.", "Our DFT code, r²SCAN DFPT permittivity and Born charges with their ground state (12 atoms, 75 k-points, further k-points of its own for the field's response): 12 s on 16 vCPUs (AMD EPYC).", "phonopy, phonon spectrum and thermal properties from given force constants (12 atoms): 3 s on 4 vCPUs (AMD EPYC).", "phonopy, phonon density of states from given force constants (12 atoms): 3 s on 4 vCPUs (AMD EPYC).", "phonopy, phonon dispersion from given force constants (12 atoms): 2 s on 4 vCPUs (AMD EPYC).", "Together these used 5.6 vCPU-hours."]}}